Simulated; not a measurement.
{"formula": "La3NbO7", "space_group": "Cmcm", "property": "point defect", "of": {"defect": "La vacancy", "site": ["La", "4a", 0, 0, 0]}, "method": {"name": "r²SCAN supercell at one k-point, searched from several starting structures in PBEsol, corrected for its size, and set against HSE06's band edges", "program": "VASP 6.6.1, with our DFT code for the band edges and the permittivity, and pydefect 0.10.1 for the correction", "known_error": "This sort of defect wasn't checked systematically, but donors' levels deeper than 0.1 eV were 0.4 eV from measured ones on average, and anion vacancies' 0.6 eV; formation energies were 0.5 eV off for Schottky and Frenkel pairs, nearly all in halides, and a like calculation of neutral oxygen vacancies was 0.8 eV off."}, "notes": ["Only the nearest neighbours are listed, so longer bonds may be left out.", "The remaining notes are on the crystal's structure and ground state.", "A measured crystal that otherwise matches it is reported with a distortion to a lower symmetry, which the calculated one lacks.", "In a wide-gap oxide of Ti, V, Nb, Ta, Mo or W, the gap in r²SCAN is typically 0 to 15% below the measured edge of absorption, by our tests."], "caution": "Some of these results are doubtful; see the notes after them.", "values": {"stable_charges": null, "transition_levels": null, "formation_energy_with_fermi_level_at_valence_band_top_eV": null, "formation_energy_with_fermi_level_in_mid_gap_eV": null}, "structure": {"cell": {"a": 11.195, "b": 7.56, "c": 7.785}, "sites": [["La", "4a", 0, 0, 0], ["La", "8g", 0.2258, 0.3004, 0.25], ["Nb", "4b", 0, 0.5, 0], ["O", "4c", 0, 0.4352, 0.25], ["O", "8g", 0.13, 0.0254, 0.25], ["O", "16h", 0.1244, 0.3148, 0.5339]], "relaxed_in": "r²SCAN", "starting_structure": "a calculated one from the Materials Project"}, "ground_state": {"method": "r²SCAN", "program": "our DFT code", "energy_above_hull_meV_per_atom": 0, "magnetic_order": "none"}, "notes_on_the_results": {"notes": ["By its imaginary polar vibration the perfect crystal would distort at 0 K, and these numbers are for the undistorted form.", "Charges from +3 to −3 were calculated, in a supercell of 66 atoms whose images lie 10.3 Å apart. There, at one mean-value k-point, away from Γ, VASP relaxed 38 defect structures with PBEsol, and then, with r²SCAN, the best at each charge that the defect held. A relaxation stops, often at its first step in the second functional, once it is predicted to gain under 4 meV more in the first or 8 meV in the second, and that gain is counted. One that runs out of steps may have up to 50 meV left. The size correction (after Kumagai and Oba) uses a static permittivity taken as 34 to over 200 by axis. In our DFT code's perturbation theory with r²SCAN a polar vibration is imaginary, at 51i cm⁻¹, so the crystal has no static permittivity of its own, and that vibration is taken as real and very soft. Of two sites it is on the one that is lowest at a charge of −3, by 0.52 eV in PBEsol. Its other charges were started only there, and on another site its levels may differ.", "The band edges are HSE06's, by our DFT code, 4.3 eV apart. Aligned by the mean electrostatic potential, HSE06's valence-band top lies 0.66 eV below r²SCAN's, and its conduction-band bottom 0.37 eV above r²SCAN's, whose gap is 3.31 eV with the supercell's settings. Unless it is said below, a deep level stays put while those edges move, so its depth changes by that edge's shift.", "The defect's levels aren't settled, since at a charge of +3 the whole cell rearranged. Started from the same rearrangement, the perfect supercell falls by 0.11 eV in PBEsol, so at the search's rough settings the crystal itself isn't stable.", "The study goes on without counting those runs of the defect, so none of the numbers below is settled. Started from the distortion around one of the defect's states, the perfect supercell falls by 0.12 eV in PBEsol, and each state's energy may hold a gain of that kind. As the Fermi level rises through the gap, the defect's charge goes from +2 to −3. (+2/−3) lies 1.07 eV above the valence-band top and 3.27 eV below the conduction-band bottom. It takes more than one electron at once (negative U), and there the charge +1 lies 0.15 eV higher, 0 lies 0.16 eV higher, −1 lies 0.55 eV higher and −2 lies 0.31 eV higher with its hole self-trapped (and its self-interaction taken out).", "At a charge of −3, its 8 nearest O (at first 2.44 to 2.77 Å away) move by 0.3 to 0.5 Å outwards. At a charge of +2, with one unpaired electron and 90% of the atoms' spin on three O, one O atom nearby moves 2.2 Å, into the empty site, and then has 2 O at 1.36 Å.", "Formation energy, not settled: 1.52 eV with the Fermi level in mid-gap (2.67 eV at the valence-band top and −5.00 eV at the conduction-band bottom), under the conditions of growth that favour the defect most, with a chemical potential, counted from the element at 0 K, of −7.74 eV for La, in equilibrium with O₂ gas at 1000 K and 1 bar and solid LaNbO₄ from the Materials Project. Under the conditions that favour it least, it costs 5.56 eV more. Where the energy is below zero, the defect would form until it had moved the Fermi level.", "At a charge of +2 the defect can capture an electron from the conduction-band bottom, which frees 3.12 eV. Its luminescence isn't settled, since its levels aren't, so these numbers are only for information. The atoms then move, by 4.5 amu^½ Å in mass-weighted distance, and give 1.38 eV to phonons, so the emission peaks at 1.74 eV. Of that relaxation, 0.46 eV is the correction for the cell's size, mostly for the ions' polarisation beyond it. The motion and its forces are only those within the cell. By the forces that set off that motion, the phonons' mean energy is 86 meV, and so the Huang–Rhys factor is 16. That makes the band 0.81 eV wide at half its height in the cold, and 0.84 eV at 300 K. The two states' parabolas cross 0.55 eV up, which is the classical barrier to capture without light. Any error in HSE06's gap passes into these energies. This capture is at the level (+2/+1), 1.22 eV above the valence-band top and 3.12 eV below the conduction-band bottom. That isn't among the levels above, since the state at a charge of +1 misses being stable by 0.15 eV where it comes nearest. In that state, one O atom nearby moves 1.7 Å towards the site, and then has 2 O at 1.47 Å, while 2 other O atoms move 0.9 to 1.0 Å towards the site.", "At a charge of +3 and +1 at least one starting structure didn't settle, or rearranged the whole cell, and is left out. At a charge of −1 or above, the vacancy's holes can bond the anions around it in many ways. So further starting structures brought those anions together, or moved one towards the empty site. The most promising new structures, if any, were also relaxed in r²SCAN, and count where it finds them clearly lower. A still lower one isn't ruled out.", "These further numbers aren't settled. A state at a charge of +3 isn't counted, since the whole cell rearranged. If it is counted, then by r²SCAN's own states, at +3, +2, +1, 0, −1 and −3, without the trapped one, (+3/+2) lies 0.85 eV above the valence-band top. A rearranged cell's energy may include the 0.11 eV that the perfect supercell gains too.", "Another form of this crystal is 3 meV per atom lower, so this one may be unstable to a distortion that this supercell can't hold."]}, "run_times": {"this_property": ["Our DFT code, r²SCAN single point (22 atoms, 36 k-points): 13 s on 4 vCPUs (AMD EPYC).", "Our DFT code, HSE06 single point with band energies (22 atoms, 3×3×3 k-mesh, bands at 5 k-points): 2.2 min on 16 vCPUs (AMD EPYC).", "Our DFT code, r²SCAN single point with band energies (22 atoms, 64 k-points, bands at 4 k-points): 24 s on 4 vCPUs (AMD EPYC).", "Our DFT code, r²SCAN DFPT Γ-point phonons, permittivity and Born charges with their ground state (22 atoms, 36 k-points, further k-points of its own for the field's response): 80 s on 16 vCPUs (AMD EPYC).", "pydefect, finite-size charge corrections, 48 runs: 2 to 6 s each on 4 vCPUs, summing to 2.4 min.", "Its runs, timed or not, include those on the perfect crystal, and any on an element, but not those behind its hull of competing phases."]}}